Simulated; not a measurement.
{"film": "amorphous InGaZnO₄ of low density (4.75 g/cm³)", "defect": "an added H₂ molecule", "series": "H₂ molecules in amorphous InGaZnO₄ of low density (4.75 g/cm³), from site to site", "method": "Plane-wave PAW DFT in our DFT code, at the one k-point (¼, ¼, ¼) and at the film's own fixed lattice. r²SCAN found the structures, with the middle of a smooth cutoff at 330 eV in the searches and then at 540 eV. HSE06, DD-PBE0 and HISS are single points at those structures, at 510 eV. DD-PBE0 has 1/ε∞ = 0.337 of exact exchange, by the film's calculated ε∞, and HISS is a double range-separated hybrid. An even number of electrons was relaxed without spin, and then tested for a lower magnetic state in r²SCAN, but in the hybrids only at saddles with a narrow gap. \"HSE06, relaxed\" is no single point, but has each structure converged again in HSE06. At each charge DFT relaxed starting structures about the site, and for a full shell that stayed there a learned potential proposed more. The lowest form at the site was taken, which needn't be the lowest in the cell. Where hops were searched, it then settled, step by step, into any lower minimum that it reaches with its electrons kept, either over less than 0.2 eV or, if that minimum is no hop away, by a way no higher than its lowest hop. Values are for the settled form unless they say otherwise. Only intact H₂ was searched, and a split pair may lie lower. Its turning is treated as a harmonic vibration, which is crude in a wide void. A formation energy has the Fermi level at the conduction edge, counts O from ½O₂ and H from ½H₂ at rest, and has Kumagai and Oba's correction for a charge's images. A level (q/q′) is the Fermi level at which those charges tie. Levels are counted from the same method's conduction edge in the perfect cell, with its atoms at rest, so a negative one is in the gap and a positive one in the band. That edge is at Γ, from a 2×2×2 mesh. Electrons that spread over more than a quarter of the atoms are the band's, and give no value. Atoms' shares and charges, lengths and harmonic wavenumbers are r²SCAN's. A free energy adds the ideal gas and three modes for each atom that comes or goes, and no other change in the film's vibrations or edges. To see whether the glass itself had relaxed, each full shell's form was undone, with any missing O put back in the best of up to 25 holes. A form one hop away wasn't, and may include such a gain. It's the end of one of the lowest few hops, and others may end lower. In, Ga and Zn count as bonded to O within 2.65, 2.35 and 2.5 Å, and to H within 2.45, 2.2 and 2.25. A bond to O is broken or made if it passes that by 0.15 Å on both sides. Coordinates are in Å from the O, the vacant site, the H or the middle of two H.", "film's_making": "The film is modelled by 8 cubic, periodic and stoichiometric cells of 168 atoms, with no surface and no hydrogen of their own. A learned potential cooled each from a melt, at 10 K/ps from 1,900 to 700 K, in a swollen box that it then released, which left it less dense, with wider voids. r²SCAN relaxed the cells to zero pressure, though a cube keeps a shear stress of about 1 GPa, and aged them: it put a vacancy (neutral, and +2) or a proton at each O, or a hydride beside each metal atom, relaxed, undid that and relaxed again, and kept any form that was over 0.04 eV lower with no O–O or metal–metal bond. A wider search can still find lower ones. A sputtered or ALD film isn't made so, and its structure may differ.", "known_errors": "At 34 sites r²SCAN's search was repeated with twice the effort and another seed. Of their 60 forms, 49 kept their energy within 0.05 eV. Seven came out lower, by up to 0.4 eV (about 30% of r²SCAN's gap), and four higher, by up to 0.75. Forms in five compositions were relaxed again in cells eight times as large, in r²SCAN at the lower cutoff and with no new search. Some bare vacancies then gave their electrons to the band, and fell by 0.4 to 1.5 eV (30% of r²SCAN's gap or more), so the small cell can hold forms that a film wouldn't. They were all three neutral ones whose filled level lay within 0.3 eV of the conduction edge, three of 13 from there to 0.7, and seven of nine at +1 within 0.6, but none of 13 deeper forms. With electrons kept at the defect, 39 levels moved by 0.05 eV (root mean square; 4% of that gap), and 81 formation energies by 0.06, but 20 others, in which more than five atoms move over 0.5 Å, by 0.18 (15%). At the same structures, 16 r²SCAN levels differed in VASP by 0.04 eV, and 40 formation energies by 0.07 (root mean squares; 3 and 5% of the gap). From each method's conduction edge, 29 levels lay on average 0.57 eV higher in r²SCAN than in the RPA with G₀W₀'s edge, and 0.40 higher in HSE06 (19 and 14% of G₀W₀'s gap). DD-PBE0's and HISS's differed from the RPA's by 2 and 5% of it (root mean squares), though their gaps are 17% wider.", "lab_check": "We found no measured energy of H₂ in such a film, so that is unchecked. In crystalline ZnO, r²SCAN's harmonic H–H stretch was 1.4% under the one that measured lines imply.", "cell": {"atoms": "In24 Ga24 Zn24 O96", "side_Å": 13.92, "film's_density_g/cm³": 4.75}, "site": "cell 1, site 89, an O that was chosen beside its cell's widest void", "cell's_gap_eV": {"r²SCAN": 1.61, "HSE06": 2.76, "DD-PBE0": 4.31, "HISS": 3.64, "HSE06, relaxed": 2.82}, "charges": [{"charge": "0", "starting_structures": "33, of which 6 went to another place or bonding", "hydrogen_is": "one H on metal and a hydroxyl", "hydrogen": [{"nearest_O_Å": 2.627, "its_metals": "In at 1.74 Å (4 O)", "other_H_Å": 1.711, "Bader_charge_e": -0.39}, {"nearest_O_Å": 0.976, "next_O_Å": 3.0, "between_those_O_Å": 2.96, "nearest_O's_metals": "Zn at 1.98 Å (4 O), Zn at 2.10 Å (3 O), In at 2.44 Å (5 O)", "other_H_Å": 1.711, "Bader_charge_e": 0.57}], "from_the_chosen_site_Å": 6.92, "film's_change": {"furthest_move": "In by 0.60 Å", "move_over_0.5_Å": "1 In, 2 Zn, 1 Ga and 1 O", "bonds_broken": "2 In–O", "bonds_made": "2 Ga–O and 2 Zn–O"}, "atoms_within_3.5_Å_xyz": "H 0.49 -0.21 0.67; H -0.49 0.21 -0.67; O -0.94 0.83 -1.27; In 1.62 0.93 1.35; Zn 0.22 2.43 -1.23; Zn -2.71 1.06 -0.18; O 0.86 2.87 0.52; In 0.04 0.18 -3.41; O 3.23 1.09 -0.34; O 1.32 1.70 -2.72", "H's_wavenumbers_cm⁻¹": [3520, 1689, 959, 770, 606, 442], "formation_energy_eV": {"r²SCAN": -0.59, "HSE06": -0.53, "DD-PBE0": -0.53, "HISS": -0.47}, "to_add_for_a_free_energy_eV": {"for its H, against 0.05 bar of H₂": {"100 °C": 0.72}}}], "notes": ["At charge 0, relaxing in HSE06 led to another structure, with a move of 0.5 Å, so that has no value.", "At charge 0, it settled outside the places or the bonding that were searched, and the values are for where it went."], "note_on_the_runs": "A run of rough relaxations has up to four, with the time of all and the steps of the longest.", "run_times": ["rough r²SCAN relaxations of a search, in our DFT code, 12 runs (168 to 170 atoms): 8 to 49 s each on one H200.", "relaxations with a learned potential, and not DFT (170 atoms): 5 s on one shared H100.", "r²SCAN relaxation and single point, in our DFT code, 2 runs (168 to 170 atoms): 13 to 14 s each on one H200.", "single points in HSE06, DD-PBE0, HISS, with the search for lower states, in our DFT code, 2 runs (168 to 170 atoms): 43 to 44 s each on one H200.", "HSE06 relaxation and single point, in our DFT code, 2 runs (168 to 170 atoms): 23 to 27 s each on one H200.", "r²SCAN force constants by finite differences, in our DFT code (170 atoms): 20 s on one H200.", "the molecule H₂ in each method, in our DFT code (2 atoms): 55 s on one H200.", "single points in r²SCAN, HSE06, DD-PBE0, HISS, with the search for lower states, in our DFT code (168 atoms): 162 s on one H200.", "single points in HSE06, with the search for lower states, in our DFT code (168 atoms): 43 s on one H200."]}